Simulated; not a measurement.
{"formula": "PbO2", "space_group": "P4_2/mnm", "property": "relaxed structure and ground state", "method": {"name": "LAK", "program": "VASP 6.6.1", "in_general": "The crystal is relaxed with density functional theory in VASP, a plane-wave PAW code, using LAK, a meta-GGA functional, with spin. DFT starts from a learned potential's guess (PET-MAD or PET-OMat) where that lies near the starting structure, and from the starting structure too where the guess goes far. A few collinear magnetic orders are tried wherever a moment survives, and the relaxation keeps the starting symmetry unless such an order lowers it. All this is at 0 K, for perfectly ordered crystals, without zero-point energy, spin–orbit coupling, a Hubbard U or long-range dispersion forces. VASP gives the energies, forces and stresses, and our own optimiser moves the atoms and the cell, with the stress corrected for the finite cutoff."}, "values": {"volume_Å3_per_atom": 14.59, "density_g_per_cm3": 9.07, "formation_energy_eV_per_atom": -0.944, "band_gap_eV": 0.0, "magnetic_order": "none"}, "structure": {"cell": {"a": 5.038, "c": 3.451}, "sites": [["Pb", "2a", 0, 0, 0], ["O", "4f", 0.3074, 0.3074, 0]], "relaxed_in": "LAK", "starting_structure": "a measured one from the Crystallography Open Database", "before_relaxation": {"space_group": "P4_2/mnm", "cell": {"a": 4.958, "c": 3.388}, "sites": [["Pb", "2a", 0, 0, 0], ["O", "4f", 0.3072, 0.3072, 0]]}}, "measured": ["Measured at an unlisted temperature: a = 4.958 Å and c = 3.388 Å (Bolzan et al., Acta Crystallographica B, 1997; COD 9014175). The relaxed volume is 5.2% larger. In the measured cell, the relaxed fractional coordinates put every atom within 0.01 Å of its measured place."], "notes_on_the_results": {"notes": ["Relaxed PbO₂: space group P4_2/mnm, 6 atoms in the primitive cell, 14.59 Å³ per atom, 9.07 g/cm³", "Neighbours: Pb has 6 O (2 at 2.19 and 4 at 2.20 Å) [PbO₆ octahedron, angles 77 to 103°]. O has 3 Pb (1 at 2.19 and 2 at 2.20 Å). The shortest Pb–Pb distance is 3.45 Å.", "Formation energy: −0.944 eV per atom, from fcc Pb (space group Fm-3m) and O₂ molecules.", "Magnetism: no moments survive from a start with parallel spins.", "Band gap (LAK): none, or under 0.05 eV, as the valence and conduction bands touch or nearly do. The density of states at the Fermi level, averaged over about 0.1 eV, is 0.06 per eV per atom."]}, "run_times": {"this_calculation": ["VASP, LAK single point, 2 runs (6 atoms): 35 s (54 k-points, spin-polarised, light settings) and 46 s (216 k-points) on 4 vCPUs (Intel Xeon).", "The learned potential PET-OMat, finite-difference Hessian to precondition DFT's relaxation (6 atoms): 8 s on 4 vCPUs (AMD EPYC).", "VASP, LAK relaxation (6 atoms, 175 k-points, 4 steps): 1.8 min on 4 vCPUs (Intel Xeon).", "VASP, LAK single point with band energies (6 atoms, 216 k-points, bands at 657 k-points): 11 min on 4 vCPUs (Intel Xeon).", "Together these used 59 vCPU-minutes."]}}